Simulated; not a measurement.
{"formula": "MgSiAs2", "space_group": "I-42d", "property": "orbital make-up of the electronic states", "method": {"name": "r²SCAN, with Löwdin's projections of the states", "program": "our DFT code", "known_error": "In our tests on 61 crystals, our DFT code and VASP agreed within 0.05 eV on a centre and 1 point on a share nine times in ten, but another choice of orbitals often changes a share by 10 to 60% of itself, and typically moves a centre by 0.1 eV, or by 0.3 for an early metal's d and 0.7 for a metal's p."}, "notes": ["Our DFT code projects the states on free atoms' orbitals, made orthogonal by Löwdin's method, and our own script averages over energy, so counts and shares are approximate.", "A shell's centre is the mean energy of the middle 80% of its filled states, over all its element's atoms, and its marks are the means around their 10% and 90% points. Its count includes its share of the bonds, so a formally empty shell has one too.", "Energies are from the valence-band top, and states are counted down to −17 eV. A shell may have gaps between its marks, so its centre is a mean and needn't be a level. Weight in a distant band can pull a mark far out, and the centre too.", "The shares of the highest filled and the lowest empty state are means over any states that are degenerate with them. Those within 0.3 eV can differ, since a flatter band nearby can outweigh that state.", "The rest of the states lies in shells that aren't named, such as most elements' outer s, or in no orbital, as between the atoms. Most metals' empty p shells aren't projected on, so their neighbours' counts and shares take in part of that weight.", "The remaining notes are on the crystal's structure and ground state.", "The gap in r²SCAN is typically 20 to 30% too narrow, by our tests."], "structure": {"cell": {"a": 5.917, "c": 10.686}, "sites": [["Mg", "4a", 0, 0, 0], ["Si", "4b", 0, 0, 0.5], ["As", "8d", 0.2865, 0.25, 0.125]], "relaxed_in": "r²SCAN", "starting_structure": "a calculated one from the Materials Project"}, "values": {"filled_shells": {"Si 3p": {"electrons_per_atom": 2.4, "centre_eV": null, "lower_mark_eV": null, "upper_mark_eV": -1.8}, "As 4s": {"electrons_per_atom": 1.6, "centre_eV": -10.54, "lower_mark_eV": -12.3, "upper_mark_eV": -5.1}, "As 4p": {"electrons_per_atom": 4.1, "centre_eV": -2.36, "lower_mark_eV": -5.6, "upper_mark_eV": -0.6}}, "shares_within_0.3_eV_of_the_valence_band_top_percent": {"As 4p": 92, "Si 3p": 3, "the rest": 4}, "shares_within_0.3_eV_of_the_conduction_band_bottom_percent": {"Si 3p": 42, "As 4p": 12, "As 4s": 9, "the rest": 36}, "shares_of_the_highest_filled_state_percent": {"As 4p": 94, "Si 3p": 2, "the rest": 4}, "shares_of_the_lowest_empty_state_percent": {"Si 3p": 44, "As 4p": 11, "As 4s": 9, "the rest": 35}}, "ground_state": {"method": "r²SCAN", "program": "our DFT code", "energy_above_hull_meV_per_atom": 0, "magnetic_order": "none"}, "notes_on_the_results": {"notes": ["Part of Si 3p lies far down, among the s bands, which pull its lower mark down to −10.9 eV, and can pull its centre too, which comes out at −4.85 eV, so neither is given as a value."]}, "run_times": {"this_property": ["Our DFT code, r²SCAN single point with density of states (8 atoms, 5×5×5 k-mesh, 11×11×11 k-mesh for the density of states): 14 s on 16 vCPUs (AMD EPYC)."]}}